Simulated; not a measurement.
{"formula": "Fe3Rh2Ir4", "space_group": "C2/m", "property": "orbital make-up of the electronic states", "method": {"name": "r²SCAN, with Löwdin's projections of the states", "program": "our DFT code", "known_error": "In our tests on 61 crystals, our DFT code and VASP agreed within 0.05 eV on a centre and 1 point on a share nine times in ten, but another choice of orbitals often changes a share by 10 to 60% of itself, and typically moves a centre by 0.1 eV, or by 0.3 for an early metal's d and 0.7 for a metal's p."}, "notes": ["Our DFT code projects the states on free atoms' orbitals, made orthogonal by Löwdin's method, and our own script averages over energy, so counts and shares are approximate.", "A shell's centre is the mean energy of the middle 80% of its filled states, over all its element's atoms, and its marks are the means around their 10% and 90% points. Its count includes its share of the bonds, so a formally empty shell has one too.", "Energies are from the Fermi level, and states are counted down to −12 eV. A shell may have gaps between its marks, so its centre is a mean and needn't be a level. Weight in a distant band can pull a mark far out, and the centre too.", "Densities of states are of both spins, and are converged to about 5%, except beside narrow peaks and in dips. Those at the Fermi level are averaged over about 0.1 eV, so beside a steep edge they take in its tail.", "The rest of the states lies in shells that aren't named, such as most elements' outer s, or in no orbital, as between the atoms. Most metals' empty p shells aren't projected on, so their neighbours' counts and shares take in part of that weight.", "These states are calculated without spin–orbit coupling, which would split Ir 5d.", "The remaining notes are on the crystal's structure and ground state.", "r²SCAN puts the magnetic metals Cr, Fe and Co too low in energy beside many of their compounds, so one that has been made can seem unstable, most of all where that element is among its competing phases.", "r²SCAN can give a metal moments that are too large, or that the real one lacks, and can choose the wrong order."], "structure": {"cell": {"a": 8.472, "b": 3.795, "c": 8.002, "beta": 109.17}, "sites": [["Fe", "2a", 0, 0, 0], ["Fe", "4i", 0.3368, 0, 0.4404], ["Rh", "4i", 0.3314, 0, 0.7749], ["Ir", "4i", 0.0055, 0, 0.3378], ["Ir", "4i", 0.3353, 0, 0.112]], "relaxed_in": "r²SCAN", "starting_structure": "a calculated one from the Alexandria database"}, "values": {"filled_shells": {"Fe 3d": {"electrons_per_atom": 6.5, "centre_eV": -3.45, "lower_mark_eV": -5.7, "upper_mark_eV": -0.9}, "Rh 4d": {"electrons_per_atom": 8.2, "centre_eV": -3.26, "lower_mark_eV": -5.9, "upper_mark_eV": -0.9}, "Ir 5d": {"electrons_per_atom": 8.0, "centre_eV": -3.53, "lower_mark_eV": -6.1, "upper_mark_eV": -0.8}}, "states_at_the_fermi_level_per_eV_per_atom": 0.69, "mean_states_per_eV_per_atom_in_ranges_from_the_fermi_level": {"−1.5 to 0 eV": 1.06, "−0.3 to 0 eV": 0.76, "0 to 0.3 eV": 0.84, "0 to 1.5 eV": 1.05}, "shares_at_the_fermi_level_percent": {"Ir 5d": 44, "Fe 3d": 27, "Rh 4d": 21, "the rest": 8}, "states_at_the_fermi_level_per_eV_per_atom_of_its_element": {"Fe 3d": 0.55, "Rh 4d": 0.65, "Ir 5d": 0.69}}, "ground_state": {"method": "r²SCAN", "program": "our DFT code", "energy_above_hull_meV_per_atom": 70, "magnetic_order": "antiferromagnetic"}, "notes_on_the_results": {"notes": ["Within 1.5 eV of the Fermi level the density of states, per eV and atom and averaged over about 0.1 eV, is highest (1.58) at +1.45 eV. Within 1.5 eV of the Fermi level it is lowest (0.68) at −0.05 eV."]}, "run_times": {"this_property": ["Our DFT code, r²SCAN single point with density of states (18 atoms, 225 k-points, 1,224-point k-mesh for the density of states, spin-polarised): 1.9 min on 16 vCPUs (AMD EPYC)."]}}